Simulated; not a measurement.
{"formula": "TiNi4Rh", "space_group": "P6/mmm", "property": "optical response and colour of a metal", "method": {"name": "r²SCAN", "program": "dft", "known_error": "In our tests on 21 metals, its reflectance near 633 nm missed the measured one by 4 percentage points in the median, but by 19 to 28 in copper, TiN and AuAl₂, and in an earlier test by 38 in VN."}, "notes": ["The spectrum is that of independent particles, without local fields or spin–orbit coupling. The free electrons' damping isn't calculated, but taken as 0.1 eV. The transitions between bands are smeared by 0.1 eV, and their lifetimes, which would smooth peaks and dips, are left out.", "A reflectance is a flat surface's at normal incidence, and the colour is that of its mirror reflection in daylight. They and ε are means over polarisations. The film is free-standing and has that mean ε, and the sunlight is AM1.5G. The sphere is far smaller than the wavelength, and a value for a range is a mean over photon energy. The dip is the lowest clear local minimum from 390 to 750 nm, and its place is only rough.", "These are the figures of the magnetic order that is given, and can change much with that order. The plasma energy and colour can be far off if the moments are false.", "The lowest plasmon is taken as the first energy at which ε₁ rises through zero with an ε₂ under 2, or under 5 if that zero is sharp. The strongest peak of energy loss can lie far higher. Over 8 eV ε₁ often grazes zero, so the plasmon can be many eV wide, and another zero could have counted. Its energy hasn't been tested against measurement."], "caution": "The crystal's structure or ground state is in some doubt; see the notes after the results.", "structure": {"cell": {"a": 4.047, "c": 4.985}, "sites": [["Ti", "1a", 0, 0, 0], ["Ni", "4h", "1/3", "2/3", 0.2541], ["Rh", "1b", 0, 0, 0.5]], "relaxed_in": "r²SCAN", "starting_structure": "a calculated one from the Alexandria database"}, "values": {"unscreened_plasma_energy_of_free_electrons_eV": 3.7, "least_unscreened_plasma_energy_over_polarisations_eV": 3.02, "polarisation_of_plasmon_and_onset": "across c", "lowest_plasmon_eV": 11.76, "interband_onset_eV": null, "reflectance_percent": {"450 nm": 68, "550 nm": 66, "633 nm": 66, "650 nm": 66}, "permittivity_at_633_nm": {"ε1": 0.36, "ε2": 38}, "dip_in_reflectance": {"wavelength_nm": 480, "reflectance_percent": 62}, "interband_ε2": {"0.5 eV": 53, "0.75 eV": 50, "1 eV": 55, "1.25 eV": 52, "1.5 eV": 46, "2 eV": 39, "3 eV": 21, "5 eV": 8.9}, "colour_CIELAB": {"L*": 85, "a*": 1, "b*": 0, "C*": 1}, "sunlight_absorbed_by_an_opaque_piece_percent": 34, "daylight_through_a_10_nm_film_percent": 12, "width_of_hyperbolic_range_eV": 0.0, "absorption_of_a_small_sphere_in_water_um2_per_um3": {"400 to 700 nm": 8.7, "700 to 1350 nm": 2.6}, "mean_interband_ε2_from_800_to_2500_nm": 52}, "ground_state": {"method": "r²SCAN", "program": "dft", "energy_above_hull_meV_per_atom": 84, "magnetic_order": "ferromagnetic"}, "notes_on_the_results": {"notes": ["The free electrons' plasma energy is 3.70 eV (4.0 across c and 3.0 along c). The plasmon is given for light polarised across c, where the crystal conducts best. That polarisation's ε₁ first rises through zero at 0.56 eV, but with an ε₂ of 71 that is too damped to count as a plasmon. The lowest zero that is sharp, or has little loss, is the plasmon at 11.76 eV.", "For light polarised across c, the ε₂ of the transitions between bands is already over 1 at 0.3 eV, the lowest energy that is looked at, so no onset is given. A clear window, in which it stays under 1 just above the plasmon, is looked for only where the plasmon lies under 5 eV.", "At 633 nm, by axis, ε is −11 + 36i across c and 24 + 43i along c. Depending on the polarisation, it reflects 68% across c and 61% along c, a contrast of 7 points.", "The absorption of a small sphere of it in water has no strong, clear peak between 0.5 and 5 eV, but rises to 59 μm² per μm³ by 5 eV. The sphere's plasmon needs ε₁ near −3.5 and a small ε₂.", "From 1.33 eV to 2.40 eV, ε₁ is negative for one polarisation and positive for another, and that is the widest of several such stretches. But to count as hyperbolic it has to be larger in size than ε₂ in both, and no such range is 0.05 eV wide. Within that stretch it comes nearest at 2.04 eV, where ε is −13 + 34i across c and 19 + 49i along c.", "The remaining notes are on the crystal's structure and ground state.", "DFT often gives a metal weak moments that the real one lacks, so this one's may not be real."]}, "run_times": {"this_property": ["r²SCAN single point with independent-particle optics (6 atoms, 1,440 k-points, 106 bands, k·p interpolation between the k-points, spin-polarised): 2.2 min on 4 vCPUs (AMD EPYC)."]}}